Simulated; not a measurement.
{"formula": "Ni9AlAs2", "space_group": "P4/mmm", "property": "relaxed structure and formation energy", "method": {"name": "r²SCAN", "program": "dft", "known_error": "On alloys and other crystals with few anions or none in our tests, it missed measured formation enthalpies by 0.05 eV per atom and volumes by 1.5% on average. Its competing phases and elements may have used any of our builds. Put on one zero, their energies agreed within 0.13 meV per atom in nine of ten, but about one magnetic run in fifty ended in another state."}, "notes": ["A learned potential took the relaxation's first steps, and DFT finished it. No distortion of lower symmetry was looked for, except any that an order of spins or orbitals brings, so the crystal may be unstable against one.", "The hull is built from a list of measured and predicted phases of these elements, in the same method. Most of those were relaxed by a learned potential and then loosely by DFT, which in a few left the potential's cell as it was.", "In our tests the cohesive energies of 22 transition metals missed by 0.4 eV per atom on average, and a compound carries its elements' errors in proportion.", "The states at the Fermi level are averaged over about 0.1 eV.", "A label such as Ni1 counts that element's sites, in the structure's order.", "The formation energy is relative to ferromagnetic fcc Ni, fcc Al and black As (not its usual form).", "Our list of phases has no other structure of this formula, so none was compared."], "structure": {"cell": {"a": 3.535, "c": 10.637}, "sites": [["Ni", "1a", 0, 0, 0], ["Ni", "2e", 0, 0.5, 0.5], ["Ni", "2g", 0, 0, 0.3359], ["Ni", "4i", 0, 0.5, 0.1674], ["Al", "1c", 0.5, 0.5, 0], ["As", "2h", 0.5, 0.5, 0.3287]], "relaxed_in": "r²SCAN", "before_relaxation": {"source": "a calculated one from the Alexandria database", "space_group": "P4/mmm", "cell": {"a": 3.577, "c": 10.757}, "sites": [["Ni", "1a", 0, 0, 0], ["Ni", "2e", 0, 0.5, 0.5], ["Ni", "2g", 0, 0, 0.3356], ["Ni", "4i", 0, 0.5, 0.1669], ["Al", "1c", 0.5, 0.5, 0], ["As", "2h", 0.5, 0.5, 0.3284]]}}, "values": {"formation_energy_eV_per_atom": -0.238, "energy_above_hull_meV_per_atom": 41, "cohesive_energy_eV_per_atom": 4.51, "band_gap_eV": 0.0, "states_at_fermi_level_per_eV_per_atom": 0.46, "unenhanced_sommerfeld_coefficient_mJ_per_K2_per_mol_of_atoms": 1.08, "density_g_per_cm3": 8.81, "volume_Å3_per_atom": 11.08, "magnetic_order": "none", "dimensions_of_bonding": 3, "is_polar": false, "nearest_neighbours_Å": {"Ni–As": 2.46, "Ni–Ni": 2.48, "Ni–Al": 2.5}, "neighbours": {"Ni1": "4 Al at 2.50 Å and 8 Ni at 2.51 Å [cuboctahedron]", "Ni2": "8 Ni (4 at 2.48 and 4 at 2.50 Å) and 4 As at 2.54 Å", "Ni3": "8 Ni (4 at 2.48 and 4 at 2.52 Å) and 4 As at 2.50 Å", "Ni4": "2 As at 2.46 Å, 8 Ni (4 at 2.50, 2 at 2.51 and 2 at 2.52 Å) and 2 Al at 2.51 Å", "Al": "12 Ni (4 at 2.50 and 8 at 2.51 Å) [cuboctahedron]", "As": "12 Ni (4 at 2.46, 4 at 2.50 and 4 at 2.54 Å) [AsNi₁₂ cuboctahedron]"}, "shortest_distances_of_other_pairs_Å": {"Al–Al": 3.54}, "lowest_mixture_of_other_formulas": [{"formula": "Ni5AlAs", "space_group": "P4/mmm", "share_of_atoms": 0.583, "formation_energy_eV_per_atom": -0.369, "structure_is_by_analogy": true}, {"formula": "Ni12As5", "space_group": "I4/m", "share_of_atoms": 0.283, "formation_energy_eV_per_atom": -0.224, "structure_is_by_analogy": true}, {"formula": "Ni", "share_of_atoms": 0.133}], "energy_above_that_mixture_meV_per_atom": 41}, "notes_on_the_results": {"notes": ["Through their 4 As, Ni2 and Ni3 each share edges with 12 Ni, and corners with 20 Ni (Ni–As–Ni 118 to 178°). Through its 2 As, Ni4 shares edges with 3 Ni, and corners with 16 Ni (Ni–As–Ni 61 to 178°). That count leaves out Al.", "The relaxed crystal is itself among the listed phases, one from Alexandria.", "No lower state came from starting with parallel or opposed spins. The first, coarse run had moments, which died in the relaxation."]}, "run_times": {"relaxation_and_ground_state": ["The learned potential PET-OMat, first guess at the structure, which DFT may not use (12 atoms): 6 s on 4 vCPUs (Intel Xeon).", "r²SCAN single point, 12 runs (12 atoms): from 12 s (256 k-points, light settings) to 46 s (256 k-points, spin-polarised, light settings) on 4 vCPUs (AMD EPYC), summing to 5.6 min.", "r²SCAN relaxation, 2 runs (12 atoms, 288 k-points, spin-polarised, 7 steps): 16 to 27 s each on 16 vCPUs (AMD EPYC).", "r²SCAN single point with band energies (12 atoms, 324 k-points, bands at 164 k-points): 12 s on 16 vCPUs (AMD EPYC).", "Together these used 38 vCPU-minutes."]}}